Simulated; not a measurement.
{"property": "migration barrier of a dopant or an impurity", "host": "GaAs", "host_structure": "zinc-blende", "guest": "Pd", "defect": "interstitial Pd", "charge": 0, "unpaired_electrons": 0, "choice_of_charge": "A rough first look in r²SCAN tried the charges +2, +1 and 0, and set aside +2, for which it had no lowest form that held its carriers. This one was taken as the lowest of the rest over part of the gap. It needn't be the stable one at a given Fermi level.", "definition": "The highest point of the lowest path that was found on which the guest can travel without end in at least one direction, counted from the defect's lowest form (a form is a relaxed local minimum), at a fixed charge and spin. As for diffusion in equilibrium, the path needn't pass through that form, though a guest that starts there has to get out of it first. The guest may take a host atom's site while that atom stays beside it (within 3.3 Å for the lowest form, unless the path has a lower one, and about 4.7 Å on the way, or 0.3 Å more in the larger cell). It leaves out the energy to form the defect, and any trapping at others.", "method": "Plane-wave PAW DFT in our DFT code, on the host's r²SCAN lattice, with the supercell fixed and all atoms free. Forms were relaxed from many starts and joined by climbing-image elastic bands, in r²SCAN at 420 eV, in 64 sites with 2×2×2 k-points. The search then went on from its low forms and hops in 216 sites with one mean-value k-point. In all it took 62 relaxations and 27 bands in r²SCAN. r²SCAN's barrier is from single points on the deciding structures, at 520 eV with 2×2×2 k-points. HSE06's adds to each of those the change from r²SCAN to HSE06 in the 64-site cell, where both relaxed the forms and the bands. HSE06 had no search of its own. The barrier has no spin polarisation. Single points at 420 eV, with the searches' k-points, then tested the lowest form and the highest saddle against r²SCAN's triplet and, if that lay under 2.5 eV above, against a start with opposite spins. Warnings about magnetism can come from those. There is no zero-point, thermal, spin–orbit or added dispersion term.", "known_errors": "Against measured barriers of interstitials, r²SCAN missed 13 in covalent semiconductors, mostly silicon, by 0.11 eV on average (at worst 0.75 too low); 5 of H, Li and He in TiO₂, SnO₂ and In₂O₃ by 0.42 eV on average (at worst 1.15 too low); and 10 loosely measured ones, most in nitrides, by 0.43 eV on average (at worst 1.15 too low). HSE06 did about as well. None was of a halogen or in HfO₂, ZrO₂ or Al₂O₃, and a measured barrier can include trapping or be along a harder direction. The search can miss a lower form or path. A second one, with other random starts and twice the effort, moved 3 of 97 barriers by over 0.1 eV. VASP, on the same structures, came within 0.02 eV of 18 r²SCAN barriers of closed-shell defects in hosts with a gap, on average, and 0.11 at worst.", "migration_barrier_eV": {"r2SCAN": 0.11, "HSE06": 0.07}, "r2SCAN_barrier_is_for_travel": "in all three dimensions", "directions": {"about": "These are r²SCAN's as relaxed, and those by extent count from form A. Directions and planes are in the conventional cell, and stand for their equivalents, which together may span more dimensions than one path does. All but the lowest had a lighter search, and so are upper bounds.", "r2SCAN_barriers_by_extent_of_travel_eV": {"in all three dimensions": 0.12}}, "path": {"about": "Structures and energies here are r²SCAN's as relaxed, before the final single points, and energies count from form A. A letter stands for all of a form's copies by symmetry, and a hop may be taken either way. Up to five of the lowest forms are listed, with those on the path. Other atoms than those named may lie well off their sites.", "forms": {"A": {"r2SCAN_energy_eV": 0.0, "is": "Pd between the sites. Nearest to the guest are 3 Ga at 2.46 Å and 3 As at 2.55 to 2.56 Å."}}, "hops": [{"hop": 1, "between": ["A", "A"], "largest_moves": "Pd by 2.6 Å", "r2SCAN_energies_along_it_eV": [0.03, 0.06, 0.08, 0.12, 0.06, 0.03, 0.0], "is_the_highest": true}, {"hop": 2, "between": ["A", "A"], "largest_moves": "Pd by 1.4 Å", "r2SCAN_energies_along_it_eV": [0.03, 0.07, 0.1, 0.09, 0.0]}], "a_sequence_of_hops_that_repeats": [1, 2], "at_the_highest_saddle": "Nearest to the guest are 4 As at 2.49 to 2.67 Å and 6 Ga at 2.66 to 3.02 Å."}, "r2SCAN_as_relaxed_by_sites_in_the_supercell_eV": {"64": 0.12, "216": 0.12, "64, for the larger cell's form and saddle": 0.12}, "structures": {"about": "The cells are the host's r²SCAN ones. The atoms are those within 4.5 Å of the guest, in Å from it, as r²SCAN relaxed them. The saddle needn't lie beside the lowest form.", "space_group": "F-43m (216)", "conventional_cell_ang": [[5.667, 0.0, 0.0], [0.0, 5.667, 0.0], [0.0, 0.0, 5.667]], "supercell_ang": [[0.0, 0.0, 17.001], [17.001, 0.0, 0.0], [0.0, 17.001, 0.0]], "lowest_form": ["Pd 0.00 0.00 0.00", "Ga -2.04 0.97 0.97", "Ga 0.97 -2.04 0.97", "Ga 0.97 0.97 -2.04", "As -0.53 -0.53 2.44", "As 2.44 -0.53 -0.54", "As -0.53 2.44 -0.54", "Ga -1.88 -1.88 -1.88", "As -0.49 -3.38 -0.49", "As -3.38 -0.49 -0.49", "As -0.49 -0.49 -3.38", "Ga 0.91 0.91 3.77", "Ga 0.91 3.77 0.91", "Ga 3.77 0.91 0.91", "As 2.31 2.31 2.31"], "highest_saddle": ["Pd 0.00 0.00 0.00", "As 1.42 1.37 1.52", "As -1.63 1.30 -1.53", "As 1.33 -1.65 -1.52", "Ga -0.11 2.66 -0.02", "As -1.58 -1.63 1.40", "Ga 2.70 -0.15 -0.02", "Ga -0.10 -0.14 2.79", "Ga -0.14 -0.17 -2.88", "Ga -2.97 -0.17 -0.05", "Ga -0.13 -3.02 -0.05"]}, "warnings_in_any_run_including_those_set_aside": {"cutoff_below_recommended": "The cutoff of 420 eV is below the recommended 500 eV.", "lost_moment": "An atom or the cell lost its initial magnetic moment.", "barrier_in_doubt": "The path is highest at an end point, so it has no barrier, to the accuracy of force_tolerance.", "no_starting_moments": "The calculation may have missed a lower-energy magnetic state."}, "run_times": ["a first look at one charge, with several r²SCAN relaxations side by side, in our DFT code (65 atoms): 1,148 s on 16 vCPUs (AMD EPYC).", "a stretch of the search, which is many r²SCAN relaxations and elastic bands, in our DFT code, 2 runs (65 atoms): 2,390 to 6,475 s each on 16 vCPUs (AMD EPYC).", "r²SCAN single point, in our DFT code, 2 runs (65 atoms): 73 to 94 s each on 16 vCPUs (AMD EPYC).", "a stretch of the search, which is many r²SCAN relaxations and elastic bands, in our DFT code, 2 runs (217 atoms): 3,035 to 7,233 s each on 32 vCPUs (AMD EPYC).", "r²SCAN single point, at the higher cutoff and on the finer mesh, in our DFT code, 3 runs (217 atoms): 420 to 578 s each on 16 vCPUs (AMD EPYC).", "relaxations in r²SCAN and then in HSE06, in our DFT code (65 atoms): 404 s on 16 vCPUs (AMD EPYC).", "elastic bands in r²SCAN and then in HSE06, with their ends' relaxations, in our DFT code, 2 runs (65 atoms): 1,382 to 2,024 s each on 16 vCPUs (AMD EPYC).", "HSE06 single point, in our DFT code (65 atoms): 299 s on 16 vCPUs (AMD EPYC).", "r²SCAN single points that test a closed shell against spin-polarised states, in our DFT code (217 atoms): 1,005 s on 32 vCPUs (AMD EPYC).", "r²SCAN and HSE06 single points that test a closed shell against spin-polarised states, in our DFT code, 2 runs (65 atoms): 1,704 to 1,851 s each on 16 vCPUs (AMD EPYC)."]}